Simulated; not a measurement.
{"formula": "Sr2LaCu3O7", "space_group": "Pmmm", "property": "electric field gradients and quadrupole couplings", "method": {"name": "r²SCAN", "program": "dft", "known_error": "In our tests on 74 crystals, none a known magnet or with a U, 83 quadrupole couplings lay typically 10% from the measured ones, but small ones can be far off, and in four salts with nearly degenerate d orbitals Fe's Mössbauer splittings were mostly 1.6 to 3 times too large."}, "notes": ["The gradients are for atoms at rest. Vzz is the tensor's principal value of largest size. A coupling is the size of eQVzz/h, for the isotope's tabulated quadrupole moment Q (Stone, IAEA, INDC(NDS)-0833, 2021). A site's number counts its element's sites in the structure's order.", "The gradients are those of the magnetic state, whose order, uneven filling of the orbitals or slight distortion can give a site a gradient or an asymmetry that the structure's symmetry forbids. Where it makes a site's atoms differ, the largest is given. An NQR line leaves out the hyperfine field of that order, which would split it.", "The remaining notes are on the crystal's structure and ground state.", "Without a U, r²SCAN can turn an insulating oxide or halide with moments into a metal.", "r²SCAN can give a metal moments that are too large, or that the real one lacks, and can choose the wrong order."], "caution": "Some of these results are doubtful; see the notes after them.", "values": {"sites": {"Sr": {"Vzz_1e21_V_per_m2": -4.66, "asymmetry": 0.79, "isotope": "87Sr", "quadrupole_coupling_size_MHz": 34.3, "highest_NQR_line_MHz": 5.43}, "La": {"Vzz_1e21_V_per_m2": -16.9, "asymmetry": 0.08, "isotope": "139La", "quadrupole_coupling_size_MHz": 84.2, "highest_NQR_line_MHz": 18.0}, "Cu1": {"Vzz_1e21_V_per_m2": 6.84, "asymmetry": 0.52, "Vzz_axis": "along b (towards a neighbouring O)", "isotope": "63Cu", "quadrupole_coupling_size_MHz": 36.4, "highest_NQR_line_MHz": 19.0}, "Cu2": {"Vzz_1e21_V_per_m2": -8.63, "asymmetry": 0.1, "Vzz_axis": "along c (towards a neighbouring O)", "isotope": "63Cu", "quadrupole_coupling_size_MHz": 45.9, "highest_NQR_line_MHz": 23.0}, "O1": {"Vzz_1e21_V_per_m2": 17.6, "asymmetry": 0.49, "isotope": "17O", "quadrupole_coupling_size_MHz": 10.9, "highest_NQR_line_MHz": 3.14}, "O2": {"Vzz_1e21_V_per_m2": 11.9, "asymmetry": 0.38, "isotope": "17O", "quadrupole_coupling_size_MHz": 7.35, "highest_NQR_line_MHz": 2.15}, "O3": {"Vzz_1e21_V_per_m2": 12.1, "asymmetry": 0.35, "isotope": "17O", "quadrupole_coupling_size_MHz": 7.51, "highest_NQR_line_MHz": 2.2}, "O4": {"Vzz_1e21_V_per_m2": 11.7, "asymmetry": 0.38, "isotope": "17O", "quadrupole_coupling_size_MHz": 7.25, "highest_NQR_line_MHz": 2.12}}}, "structure": {"cell": {"a": 3.762, "b": 3.882, "c": 11.552}, "sites": [["Sr", "2q", 0, 0, 0.3218], ["La", "1a", 0, 0, 0], ["Cu", "1h", 0.5, 0.5, 0.5], ["Cu", "2t", 0.5, 0.5, 0.1605], ["O", "1d", 0.5, 0, 0.5], ["O", "2r", 0, 0.5, 0.1371], ["O", "2s", 0.5, 0, 0.1418], ["O", "2t", 0.5, 0.5, 0.3417]], "relaxed_in": "r²SCAN", "starting_structure": "a calculated one, made by putting other elements into a structure from the Materials Project or the Crystallography Open Database and relaxing it with the learned potential PET-OMat"}, "ground_state": {"method": "r²SCAN", "program": "dft", "energy_above_hull_meV_per_atom": 29, "magnetic_order": "antiferromagnetic"}, "notes_on_the_results": {"notes": ["By Löwdin's projections, Cu1's d orbitals hold 9.25 electrons, and dxy + dx²−y² − (dxz + dyz)/2 − dz² is +0.21, with z along the axis of Vzz; Cu2's d orbitals hold 9.28 electrons, and dxy + dx²−y² − (dxz + dyz)/2 − dz² is −0.43, with z along the axis of Vzz. These counts move charge from anions to cations, so they compare only between sites with like neighbours, and to about 0.03 electron. A positive imbalance makes Vzz more positive, but uneven p orbitals, which aren't counted, often outweigh it.", "At Sr, La, O1, O2, O3 and O4, a coarser mesh of k-points may change the gradient by up to a quarter, or by 0.04 × 10²¹ V/m² where it is small."]}, "run_times": {"this_property": ["r²SCAN single point with electric field gradients, 2 runs (26 atoms, spin-polarised): 41 s (189 k-points) and 59 s (384 k-points) on 16 vCPUs (AMD EPYC).", "r²SCAN single point (26 atoms, 243 k-points, spin-polarised): 51 s on 16 vCPUs (AMD EPYC).", "Together these used 40 vCPU-minutes."]}}